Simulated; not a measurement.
{"formula": "Ca3PI3", "space_group": "P2_1/m", "property": "Bader charges", "method": {"name": "r²SCAN+rVV10, with Bader's analysis of the density", "program": "our DFT code", "known_error": "In our tests on over 100 crystals, our DFT code's and VASP's mean charges of an element differed by 0.01 e in the median, and by about 0.3 e at most, in perchlorates, where our DFT code's match a calculation with all the electrons."}, "notes": ["Sites are numbered by element in the order of the structure's list, and are given only where an element's atoms differ by 0.05 e or more.", "A Bader charge is not an oxidation state: in a salt it's usually smaller, and in an alloy it also counts how the atoms share the space.", "Our own script averages the atoms' charges, and gives any maximum of the density on a bond between two like atoms of a non-metal or metalloid to those atoms.", "The values leave out spin–orbit coupling.", "The remaining notes are on the crystal's structure and ground state.", "The gap in r²SCAN+rVV10 is typically 20 to 30% too narrow, by our tests."], "values": {"mean_charges_e": {"Ca": 1.48, "P": -2.06, "I": -0.79}, "charges_of_unlike_sites_e": {"I1": -0.79, "I2": -0.82, "I3": -0.76}, "mean_basin_volumes_Å3": {"Ca": 14.5, "P": 40.2, "I": 49.6}}, "structure": {"cell": {"a": 8.801, "b": 4.329, "c": 12.248, "beta": 91.3}, "sites": [["Ca", "2e", 0.0908, 0.25, 0.3909], ["Ca", "2e", 0.1299, 0.25, 0.8556], ["Ca", "2e", 0.6645, 0.25, 0.3717], ["P", "2e", 0.125, 0.25, 0.625], ["I", "2e", 0.1291, 0.25, 0.124], ["I", "2e", 0.6216, 0.25, 0.6298], ["I", "2e", 0.6195, 0.25, 0.119]], "relaxed_in": "r²SCAN+rVV10", "starting_structure": "a calculated one from the Alexandria database"}, "ground_state": {"method": "r²SCAN+rVV10", "program": "our DFT code", "energy_above_hull_meV_per_atom": 10, "magnetic_order": "none"}, "notes_on_the_results": {"notes": ["The remaining notes are on the crystal's structure and ground state.", "The crystal lies 10 meV per atom above another structure of this formula, a measured one (COD 1521110) in space group I4_132."]}, "run_times": {"this_property": ["Our DFT code, r²SCAN+rVV10 single point with Bader charges (14 atoms, 84 k-points): 18 s on 16 vCPUs (Intel Xeon)."]}}